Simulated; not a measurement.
{"formula": "Y5Co2Au2", "space_group": "P-1", "property": "altermagnetism and spin splitting", "method": {"name": "r²SCAN", "program": "dft", "known_error": "Its classing of a given order agreed with a second analysis for all 137 antiferromagnets in our tests, so it is as sure as the calculated order and structure."}, "notes": ["These values belong to the calculated collinear order, which may well not be the real one, and another order would have others.", "The values leave out spin–orbit coupling.", "The remaining notes are on the crystal's structure and ground state.", "r²SCAN puts the magnetic metals Cr, Fe and Co too low in energy beside many of their compounds, so one that has been made can seem unstable, most of all where that element is among its competing phases.", "r²SCAN can give a metal moments that are too large, or that the real one lacks, and can choose the wrong order."], "caution": "The crystal's structure or ground state is in some doubt; see the notes after the results.", "values": {"is_altermagnet": false, "largest_spin_moment_within_a_sphere_μB": 1.3, "best_other_order_less_best_altermagnet_meV_per_magnetic_atom": -47}, "structure": {"cell": {"a": 7.215, "b": 7.311, "c": 8.527, "alpha": 89.75, "beta": 67.98, "gamma": 89.09}, "sites": [["Y", "1a", 0, 0, 0], ["Y", "1e", 0.5, 0.5, 0], ["Y", "2i", 0.0547, 0.6782, 0.2803], ["Y", "2i", 0.2141, 0.1818, 0.253], ["Y", "2i", 0.2862, 0.677, 0.7483], ["Y", "2i", 0.4421, 0.1754, 0.7204], ["Co", "2i", 0.1068, 0.3927, 0.9978], ["Co", "2i", 0.3959, 0.8936, 0.9962], ["Au", "2i", 0.1793, 0.9815, 0.5702], ["Au", "2i", 0.3177, 0.4874, 0.4286]], "relaxed_in": "r²SCAN", "starting_structure": "a calculated one from the Alexandria database"}, "ground_state": {"method": "r²SCAN", "program": "dft", "energy_above_hull_meV_per_atom": 94, "magnetic_order": "antiferromagnetic"}, "notes_on_the_results": {"notes": ["In the calculated order, spins are parallel out to 4.17 Å, and opposed in all of the Co1–Co2 pairs at 4.20 Å and in all at 4.24 Å. An element's sites are numbered as they come in the structure. The real crystal's pattern can be another.", "It isn't an altermagnet, since a translation takes one spin's atoms to the other's, which makes the two spins' bands the same at every k-point. Of the orders that were searched, the best altermagnet lies 47 meV per Co higher. That compares the best order of each sort on the structure and k-points of the search's rougher runs, and so leaves out what each gains by relaxing.", "The remaining notes are on the crystal's structure and ground state.", "The crystal's relaxation began in space group Cmce with 18 atoms in the primitive cell, and didn't keep that symmetry.", "Against the structure on which the magnetic orders were first compared, the lowest one's relaxation strains the crystal by up to 3.1% and shifts atoms by up to 0.29 Å."]}}